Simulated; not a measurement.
{"formula": "Cd3ZnS4", "space_group": "P-43m", "property": "spin–orbit splittings at the band edges", "method": {"name": "r²SCAN with spin–orbit coupling", "program": "dft", "known_error": "In our tests on 11 semiconductors with no atom heavier than tellurium, r²SCAN's split-off energies were typically 5% under the measured ones (in Carrier and Wei, arXiv:cond-mat/0403409), while its gaps are usually too narrow, and its spin splittings have had only one test against measurement (Sakano et al., arXiv:1205.3005)."}, "notes": ["The bands, and so the gap, were made self-consistent with spin–orbit coupling, with no atom moved.", "The remaining notes are on the crystal's structure and ground state.", "The gap in r²SCAN is typically 20 to 30% too narrow, by our tests."], "structure": {"cell": {"a": 5.753}, "sites": [["Cd", "3c", 0, 0.5, 0.5], ["Zn", "1a", 0, 0, 0], ["S", "4e", 0.2365, 0.2365, 0.2365]], "relaxed_in": "r²SCAN", "starting_structure": "a calculated one from the Materials Project"}, "values": {"r²SCAN_gap_without_the_coupling_eV": 1.74, "r²SCAN_gap_with_the_coupling_eV": 1.72, "valence_top_at": "Γ", "conduction_bottom_at": "Γ", "valence_split_off_energy_eV": 0.047, "valence_spin_splitting_meV": 1, "conduction_spin_splitting_meV": 0, "conduction_spin_splitting_coefficient_α_eV_Å": "under 0.05"}, "ground_state": {"method": "r²SCAN", "program": "dft", "energy_above_hull_meV_per_atom": 13, "magnetic_order": "none"}, "notes_on_the_results": {"notes": ["Without the coupling, the valence edge at Γ is a threefold level. With it, the edge there is fourfold, counting spins, and a twofold level lies 47 meV lower, which is the split-off energy.", "Without the coupling, the conduction edge isn't a threefold level that lies clear of the other bands, so it gets no split-off energy.", "Spins at the valence edge: the band's two branches lie within 1 meV of each other. At Γ the level is fourfold, or nearly, so no one Rashba coefficient describes it.", "Spins at the conduction edge: the band's two branches lie within 1 meV of each other. Near Γ they have no splitting that is linear in k, or one with a coefficient under 0.05 eV Å."]}, "run_times": {"this_property": ["r²SCAN+SOC single point with band energies (8 atoms, 54 k-points, with a search for the band edges): 35 s on 16 vCPUs (AMD EPYC)."]}}